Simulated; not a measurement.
{"formula": "CaBiFeO5", "space_group": "P2_1/c", "property": "electric field gradients and quadrupole couplings", "method": {"name": "r²SCAN+U (U = 2.5 eV on Fe)", "program": "dft", "known_error": "In our tests on 74 crystals, none a known magnet or with a U, 83 quadrupole couplings lay typically 10% from the measured ones, but small ones can be far off, and in four salts with nearly degenerate d orbitals Fe's Mössbauer splittings were mostly 1.6 to 3 times too large."}, "notes": ["The gradients are for atoms at rest. Vzz is the tensor's principal value of largest size. A coupling is the size of eQVzz/h, for the isotope's tabulated quadrupole moment Q (Stone, IAEA, INDC(NDS)-0833, 2021, and for Bi arXiv:2503.19488). A site's number counts its element's sites in the structure's order. The gradients are calculated with harder PAW data than usual, which can change the gradients at elements other than Bi by about a tenth.", "Spin–orbit coupling is left out, which can move the gradients at and beside Bi. In our tests it moved some heavy elements' by next to nothing, and Bi's in Bi₂Se₃ by over half.", "The gradients are those of the magnetic state, whose order, uneven filling of the orbitals or slight distortion can give a site a gradient or an asymmetry that the structure's symmetry forbids. Where it makes a site's atoms differ, the largest is given. An NQR line leaves out the hyperfine field of that order, which would split it.", "The remaining notes are on the crystal's structure and ground state.", "In our tests on oxides, the gap in r²SCAN with a U missed measured ones by 0.5 eV on average, and was about as often too wide as too narrow.", "r²SCAN+U can choose the wrong magnetic order, or give one to a crystal that really has none."], "caution": "Some of these results are doubtful; see the notes after them.", "values": {"sites": {"Ca": {"Vzz_1e21_V_per_m2": 4.14, "asymmetry": 0.87, "isotope": "43Ca", "quadrupole_coupling_size_MHz": 4.09, "highest_NQR_line_MHz": 0.805}, "Bi": {"Vzz_1e21_V_per_m2": 22.1, "asymmetry": 0.67, "Vzz_axis": "at 89° to its shortest bond (to O)", "isotope": "209Bi", "quadrupole_coupling_size_MHz": 225, "highest_NQR_line_MHz": 36.2}, "Fe": {"Vzz_1e21_V_per_m2": 5.39, "asymmetry": 0.46}, "O1": {"Vzz_1e21_V_per_m2": 9.73, "asymmetry": 0.42, "isotope": "17O", "quadrupole_coupling_size_MHz": 6.02, "highest_NQR_line_MHz": 1.75}, "O2": {"Vzz_1e21_V_per_m2": 8.29, "asymmetry": 0.32, "isotope": "17O", "quadrupole_coupling_size_MHz": 5.13, "highest_NQR_line_MHz": 1.51}, "O3": {"Vzz_1e21_V_per_m2": -9.32, "asymmetry": 0.63, "isotope": "17O", "quadrupole_coupling_size_MHz": 5.77, "highest_NQR_line_MHz": 1.62}, "O4": {"Vzz_1e21_V_per_m2": 10.6, "asymmetry": 0.33, "isotope": "17O", "quadrupole_coupling_size_MHz": 6.58, "highest_NQR_line_MHz": 1.93}, "O5": {"Vzz_1e21_V_per_m2": 7.5, "asymmetry": 0.34, "isotope": "17O", "quadrupole_coupling_size_MHz": 4.64, "highest_NQR_line_MHz": 1.36}}}, "structure": {"cell": {"a": 5.834, "b": 10.418, "c": 8.444, "beta": 106.97}, "sites": [["Ca", "4e", 0.0298, 0.0985, 0.178], ["Bi", "4e", 0.4855, 0.0986, 0.8436], ["Fe", "4e", 0.3883, 0.6181, 0.0605], ["O", "4e", 0.2284, 0.5207, 0.1863], ["O", "4e", 0.2283, 0.7191, 0.5247], ["O", "4e", 0.2858, 0.0449, 0.0136], ["O", "4e", 0.3341, 0.222, 0.3147], ["O", "4e", 0.3492, 0.5469, 0.8448]], "relaxed_in": "r²SCAN+U (U = 2.5 eV on Fe)", "starting_structure": "a calculated one from the Materials Project"}, "ground_state": {"method": "r²SCAN+U", "program": "dft", "energy_above_hull_meV_per_atom": 91, "magnetic_order": "antiferromagnetic"}, "notes_on_the_results": {"notes": ["By Löwdin's projections, Bi's p orbital along the axis of Vzz holds 0.57 electrons, and the two across it 0.56 each on average. These counts move charge from anions to cations, so they compare only between sites with like neighbours, and to about 0.03 electron. In our tests an imbalance of under 0.2 electron followed the gradient poorly.", "Where the asymmetry is near 1, Vzz's sign and axis say little."]}, "run_times": {"this_property": ["r²SCAN+U single point with electric field gradients (32 atoms, 90 k-points, spin-polarised, 800 eV cutoff): 4.2 min on 16 vCPUs (AMD EPYC).", "r²SCAN+U single point (32 atoms, 90 k-points, spin-polarised): 90 s on 16 vCPUs (AMD EPYC).", "Together these used 91 vCPU-minutes."]}}